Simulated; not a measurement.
{"formula": "Au5Sn4Sb", "space_group": "R-3m", "property": "Mössbauer parameters", "of": {"nucleus": "121Sb"}, "method": {"name": "r²SCAN", "program": "dft", "known_error": "In our tests its isomer shifts missed 16 measured ones by 0.5 mm/s on average, and its quadrupole couplings missed 83 measured ones of various elements, three of them Sb's, by 10% in the median."}, "notes": ["The parameters are for atoms at rest. Velocities are for the γ ray of 37.13 keV. The coupling is eQVzz, for the ground level's tabulated quadrupole moment Q of −543 mb (Stone, IAEA, INDC(NDS)-0833, 2021).", "The isomer shift is against InSb, from the density at the nucleus by a straight line that is fitted to the measured shifts of 16 sites. In our tests that line put InSb itself at +0.47 mm/s, and not at zero. How well it ranks similar crystals hasn't been tested.", "Spin–orbit coupling is left out, which can move the gradients at and beside Au, Sn and Sb. In our tests it moved some heavy elements' by next to nothing, and Bi's in Bi₂Se₃ by over half."], "caution": "Some of these results are doubtful; see the notes after them.", "structure": {"cell": {"a": 4.104, "c": 47.374}, "sites": [["Au", "3a", 0, 0, 0], ["Au", "6c", 0, 0, 0.2002], ["Au", "6c", 0, 0, 0.3997], ["Sn", "6c", 0, 0, 0.1002], ["Sn", "6c", 0, 0, 0.3002], ["Sb", "3b", 0, 0, 0.5]], "relaxed_in": "r²SCAN", "starting_structure": "a calculated one from the Alexandria database"}, "values": {"sites": {"Sb": {"isomer_shift_mm_per_s": -2.02, "quadrupole_coupling_mm_per_s": -0.19}}}, "ground_state": {"method": "r²SCAN", "program": "dft", "energy_above_hull_meV_per_atom": 37, "magnetic_order": "none"}, "notes_on_the_results": {"notes": ["At Sb, a coarser mesh of k-points changes the quadrupole coupling by 0.10 mm/s.", "So its gradient, in 10²¹ V/m², isn't given as a value: Vzz = +0.43 along c and η = 0.", "By Löwdin's projections, Sb's valence shell holds 1.85 s and 3.41 p electrons, of which the p orbital along the axis of Vzz holds 1.11 electrons, and the two across it 1.15 each on average. These counts move charge from anions to cations, so they compare only between sites with like neighbours, and to about 0.03 electron. In our tests an imbalance of under 0.2 electron followed the gradient poorly. In a few test crystals an s electron was worth about −19 mm/s of shift, and a p electron +1."]}, "run_times": {"this_property": ["r²SCAN single point with electric field gradients, 2 runs (10 atoms): 11 s (1,024 k-points) and 21 s (2,000 k-points) on 16 vCPUs (AMD EPYC).", "r²SCAN single point (10 atoms, 432 k-points): 31 s on 4 vCPUs (AMD EPYC).", "Together these used 11 vCPU-minutes."]}}